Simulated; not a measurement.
{"formula": "Cs3NaU2Te6", "space_group": "C2/m", "property": "electric field gradients and quadrupole couplings", "method": {"name": "r²SCAN+rVV10", "program": "dft", "known_error": "In our tests on 74 crystals, none a known magnet or with a U, 83 quadrupole couplings lay typically 10% from the measured ones, but small ones can be far off, and in four salts with nearly degenerate d orbitals Fe's Mössbauer splittings were mostly 1.6 to 3 times too large."}, "notes": ["The gradients are for atoms at rest. Vzz is the tensor's principal value of largest size. A coupling is the size of eQVzz/h, for the isotope's tabulated quadrupole moment Q (Stone, IAEA, INDC(NDS)-0833, 2021). A site's number counts its element's sites in the structure's order.", "Spin–orbit coupling is left out, which can move the gradients at and beside U and Te. In our tests it moved some heavy elements' by next to nothing, and Bi's in Bi₂Se₃ by over half.", "The gradients are those of the magnetic state, whose order, uneven filling of the orbitals or slight distortion can give a site a gradient or an asymmetry that the structure's symmetry forbids. Where it makes a site's atoms differ, the largest is given. An NQR line leaves out the hyperfine field of that order, which would split it.", "The remaining notes are on the crystal's structure and ground state.", "A partly filled 5f shell has several states in r²SCAN, and a calculation can end in one that is up to 0.1 eV per atom above the lowest, with another gap and another ranking of the magnetic orders. In our tests, r²SCAN's volumes for metals with moments on uranium ran from 4% too small to 7% too large.", "DFT can miss strong correlation in the 5f bands of uranium, so the real states at the Fermi level may be quite different.", "The ground state's two gaps alone don't show whether spin–orbit coupling has inverted the bands.", "r²SCAN+rVV10 can give a metal moments that are too large, or that the real one lacks, and can choose the wrong order."], "caution": "The crystal's structure or ground state is in some doubt; see the notes after the results.", "structure": {"cell": {"a": 7.939, "b": 13.73, "c": 9.215, "beta": 106.44}, "sites": [["Cs", "2a", 0, 0, 0], ["Cs", "4g", 0, 0.3445, 0], ["Na", "2d", 0, 0.5, 0.5], ["U", "4h", 0, 0.1676, 0.5], ["Te", "4i", 0.21, 0, 0.6883], ["Te", "8j", 0.2426, 0.3222, 0.6952]], "relaxed_in": "r²SCAN+rVV10", "starting_structure": "a calculated one from the Alexandria database"}, "values": {"sites": {"Cs1": {"Vzz_1e21_V_per_m2": -10.9, "asymmetry": 0.14, "isotope": "133Cs", "quadrupole_coupling_size_MHz": 0.902, "highest_NQR_line_MHz": 0.193}, "Cs2": {"Vzz_1e21_V_per_m2": -10.2, "asymmetry": 0.03, "isotope": "133Cs", "quadrupole_coupling_size_MHz": 0.848, "highest_NQR_line_MHz": 0.182}, "Na": {"Vzz_1e21_V_per_m2": 0.18, "asymmetry": 0.69, "Vzz_axis": "at 72° to its shortest bond (to Te)", "isotope": "23Na", "quadrupole_coupling_size_MHz": 0.453, "highest_NQR_line_MHz": 0.244}, "U": {"Vzz_1e21_V_per_m2": null}, "Te1": {"Vzz_1e21_V_per_m2": 3.82, "asymmetry": 0.42}, "Te2": {"Vzz_1e21_V_per_m2": 3.12, "asymmetry": 0.52}}}, "ground_state": {"method": "r²SCAN+rVV10", "program": "dft", "energy_above_hull_meV_per_atom": 0, "magnetic_order": "ferromagnetic"}, "notes_on_the_results": {"notes": ["In 10²¹ V/m², Vzz comes out as −4.42 (asymmetry 0.19) at U. That isn't given as a value, since the f shell may be partly filled, and this calculation can't be relied on for which of its orbitals are filled.", "At Cs1, Cs2, Te1 and Te2, a coarser mesh of k-points may change the gradient by up to a quarter, or by 0.04 × 10²¹ V/m² where it is small.", "The remaining notes are on the crystal's structure and ground state.", "The ground state's moments on uranium are the spins alone, without the orbital moments that spin–orbit coupling brings. The real moments on uranium, and their order, may be quite different, and in many such metals they vanish.", "The gap depends on the magnetic order: on the k-points of the final runs in r²SCAN+rVV10, an order with opposed spins at +14.3 meV per U has a gap of about 0.4 eV, where the given order has none.", "The ground state's bands, in r²SCAN+rVV10, touch or overlap only slightly, and that functional can close a real gap."]}, "run_times": {"this_property": ["r²SCAN+rVV10 single point with electric field gradients, 2 runs (12 atoms, spin-polarised): 80 s (192 k-points) and 3.5 min (448 k-points) on 16 vCPUs (Intel Xeon)."]}}